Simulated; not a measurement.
{"property": "formation energy and charge levels of a defect in a 2D semiconductor or insulator", "host": "monolayer PtSe₂ (1T)", "formula": "PtSe2", "defect": "Pt on a site of Se beside a vacancy on a site of Se in the same plane of atoms", "symbol": "Pt_Se–v_Se", "series": ["Atoms on a site of Se, beside a vacancy on a site of Se in the same plane of atoms, in monolayer PtSe₂, with what is put in changing", "Monolayers with Pt on the site of an anion beside a vacancy on the site of an anion in the same plane of atoms, with the host changing"], "method": "Plane-wave PAW DFT in our DFT code, on a free-standing monolayer that repeats only in its plane, with no symmetry and no vibrations. r²SCAN+rVV10 made 65 rough relaxations in a cell of 36 sites at one k-point, from different sites, remade bonds, random moves and net spins, and from the lowest neutral shapes among 120 relaxations in a learned potential. The search had no starts from the learned potential PET-MAD. In 3,051 other cases its starts gave a neutral form over 0.1 eV (4% of a typical gap) below the other first starts' in 1.0%, and such a form of another defect in 2.4%. That test covered only neutral states. r²SCAN+rVV10 relaxed the lowest few at each charge in the main cell of 75 sites at Γ, and HSE06, which has no dispersion here, relaxed the lowest few of those, and each charge's shape at the next. r²SCAN+rVV10 also tried HSE06's lowest. rev-vdW-DF2 relaxed only r²SCAN+rVV10's lowest, or failing that HSE06's. Each of these three functionals has its own lattice, which is held. Forces were brought under 0.025 eV/Å. The charges from −2 to +2 were tried. The screened hybrid is a single point on HSE06's structure. It is r²SCAN with a share of exact exchange that follows the sheet's calculated screening, from 6% at short range to 100% at long range. Spin–orbit coupling is only in the values that name it, which are single points with any moment along the normal. Each listed charge's lowest state in the main cell was tested by our DFT code's search for lower electronic states. A charged cell is corrected to a lone defect by our own form of the dielectric-slab correction (after Komsa and others, Phys. Rev. X 4, 031044), with r²SCAN+rVV10's static polarisabilities and the far atoms' potentials.", "lab_check_and_known_error": "This kind missed its lab check for levels, sites and ionisation energies, and passed it for the type of doping. The levels were measured by tunnelling in Mo and W dichalcogenides on substrates, while these sheets are free, and are themselves uncertain by 0.1 to 0.35 eV. With spin–orbit shifts added, HSE06's one-electron levels missed 21 measured depths by 0.30 eV on average (14% of the gap, against a mark of 10%), mostly by being shallower, and ordered 87% of clearly different pairs rightly. Its charge transition levels missed 12 by 0.29 eV (15%), the screened hybrid's by 0.27 (14%), and both ordered only 55% rightly. HSE06 had the measured type of doping in 24 of 26 cases, and the site, shape or spin in 10 of 14, some of them measured on thicker crystals, and two hosts' ionisation energies missed by 3% on average. Before doubtful measurements were set aside those were 25 of 29, 10 of 15 and, for three hosts, 6%. No formation energy was checked against a measurement. In r²SCAN+rVV10, and mostly in Mo and W dichalcogenides, a cell about twice as large moved formation energies and levels by 0.02 eV on average (under 1% of the mean energy or gap), though a shallow carrier's can move by 0.2. In that functional VASP repeated 49 formation energies to 0.02 eV on average (0.7% of their mean size), and 99 levels to under 0.01 eV (0.3% of the gap). In 59 cases from across this kind, a search with three times the starts found an HSE06 state that was over 0.1 eV lower (4% of a typical gap) at 10 of 195 charges, by up to 0.85 eV, though at none in a Mo or W dichalcogenide.", "definitions": "A defect counts as named while its guests stay near their sites and no other atom leaves its own by most of a bond. Other defects of the same atoms, such as swaps, weren't searched in full. Charge transition levels are thermodynamic, between the lowest shapes and spins found at each charge, and include the weakly screened energy of charging a sheet in vacuum. Of the band gaps, only the screened hybrid's and G₀W₀'s have that energy too, so a level just beyond another method's edge (a negative depth) can be inside a free sheet's gap. The screened hybrid's depths can be a few tenths of an eV too large, as its gap is mostly wider than G₀W₀'s and lacks spin–orbit coupling. A substrate or a dielectric would narrow the gap, and make donors and acceptors shallower. A carrier spreads over the cell if its mean weight on the outer half of the atoms is over 60% of that on all. A charge that is only such a carrier isn't counted, and a method that doesn't hold a charge has no value for its levels. A defect that is positive at mid-gap acts as a donor, and one that is negative as an acceptor, while a neutral one may still be a deep trap. There two charges are given where a level lies within 0.1 eV, and a neutral defect's spread carrier counts as given up. The screening length is 2π times the in-plane polarisability. One-electron levels are Kohn–Sham eigenvalues above that method's valence band, aligned by the far atoms with no charge correction. They're among the ten bands on either side of the last filled one, less those that spread over the cell. Without spin or spin–orbit coupling each holds two electrons. HSE06's solid reservoirs have r²SCAN+rVV10's cells, which are scaled to its own minimum unless they hold layers, chains or molecules. In a limit that is rich in one of the host's elements, the monolayer sets the other's, and no further compound is considered. A method in which the monolayer is unstable against its elements has no such limits. Heights count from the bent sheet, and nearest atoms are in Å from the defect's middle, with z along the normal. Moments are Hirshfeld's. A small v is a vacancy.", "notes": ["HSE06 suits metals poorly, so its formation energies that rest on metallic Pt are less sure, though the levels don't rest on that. In HSE06, r²SCAN+rVV10 and rev-vdW-DF2 that metal has a cohesion of about 4.9, 6.1 and 5.9 eV an atom.", "In HSE06 the level to the charge +2 lies well inside the valence band, and isn't listed.", "In HSE06 the level to the charge -2 lies well inside the conduction band, and isn't listed."], "host_values": {"lattice_constants_Å": {"HSE06": [3.692], "r²SCAN+rVV10": [3.684], "rev-vdW-DF2": [3.719]}, "bonds_in_HSE06_Å": {"Pt–Se": [2.5]}, "band_gap_eV": {"HSE06": 1.98, "screened hybrid": 2.47, "r²SCAN+rVV10": 1.57, "rev-vdW-DF2": 1.3, "r²SCAN+rVV10 with spin–orbit coupling": 1.4, "G₀W₀ from r²SCAN, on HSE06's structure": 2.35}, "valence_band_from_the_vacuum_eV": {"HSE06": -6.13, "screened hybrid": -6.44, "r²SCAN+rVV10": -5.95, "rev-vdW-DF2": -5.86, "r²SCAN+rVV10 with spin–orbit coupling": -5.75}, "static_screening_length_in_r²SCAN+rVV10_Å": 45.9, "formation_energy_eV_per_formula_unit": {"HSE06": -1.55, "r²SCAN+rVV10": -1.06, "rev-vdW-DF2": -0.88}}, "formation_energy_when_neutral_eV": {"caution": "Some of these results are doubtful; see the notes after them.", "from fcc Pt and solid Se (P3_121)": {"HSE06": 3.98, "r²SCAN+rVV10": 4.23, "rev-vdW-DF2": 3.79}, "Pt-rich": {"HSE06": 2.43, "r²SCAN+rVV10": 3.16, "rev-vdW-DF2": 2.92}, "Se-rich": {"HSE06": 5.53, "r²SCAN+rVV10": 5.29, "rev-vdW-DF2": 4.67}, "notes_on_the_results": {"caution": ["The defect overlaps its images, so this value depends on the cell's size. In r²SCAN+rVV10 it moves by +0.28 eV from Γ to the zone's boundary."]}}, "energy_to_part_it_into_its_two_neutral_defects_eV": {"HSE06": -0.16, "r²SCAN+rVV10": -0.16, "rev-vdW-DF2": -0.15}, "charge_with_the_Fermi_level_at_mid_gap": {"HSE06": "0", "screened hybrid": "0", "r²SCAN+rVV10": "0", "rev-vdW-DF2": "0"}, "charges_stable_within_the_gap": {"HSE06": [1, 0, -1], "screened hybrid": [1, 0, -1]}, "charge_transition_levels": [{"transition": "(+1/0)", "from_the_vacuum_eV": {"HSE06": -5.8, "screened hybrid": -5.85, "r²SCAN+rVV10": -5.87, "rev-vdW-DF2": -5.88, "r²SCAN+rVV10 with spin–orbit coupling": -5.84}, "above_the_valence_band_eV": {"HSE06": 0.34, "screened hybrid": 0.59, "r²SCAN+rVV10": 0.08, "rev-vdW-DF2": -0.01, "r²SCAN+rVV10 with spin–orbit coupling": -0.09}, "below_the_conduction_band_eV": {"HSE06": 1.64, "screened hybrid": 1.89, "r²SCAN+rVV10": 1.49, "rev-vdW-DF2": 1.32, "r²SCAN+rVV10 with spin–orbit coupling": 1.49}}, {"transition": "(0/-1)", "from_the_vacuum_eV": {"HSE06": -4.58, "screened hybrid": -4.57, "r²SCAN+rVV10": -4.48, "rev-vdW-DF2": -4.48, "r²SCAN+rVV10 with spin–orbit coupling": -4.47}, "above_the_valence_band_eV": {"HSE06": 1.56, "screened hybrid": 1.87, "r²SCAN+rVV10": 1.47, "rev-vdW-DF2": 1.38, "r²SCAN+rVV10 with spin–orbit coupling": 1.29}, "below_the_conduction_band_eV": {"HSE06": 0.42, "screened hybrid": 0.6, "r²SCAN+rVV10": 0.1, "rev-vdW-DF2": -0.08, "r²SCAN+rVV10 with spin–orbit coupling": 0.11}}], "agreement_of_the_methods": "HSE06, r²SCAN+rVV10 and rev-vdW-DF2 agree on the sign of the formation energy from the elements, and span 0.44 eV, or 10% of the largest. HSE06, screened hybrid, r²SCAN+rVV10 and rev-vdW-DF2 agree on its charge at mid-gap. From the vacuum, the 4 functionals' (+1/0) levels span 0.08 eV, or 4% of HSE06's gap. From the vacuum, the 4 functionals' (0/-1) levels span 0.10 eV, or 5% of HSE06's gap.", "states": [{"charge": 1, "method": "HSE06", "net_spin_μB": 1, "structure": "One Pt lies 0.06 Å outwards and 0.06 Å sideways from a site of Se, with 3 Pt at 2.56 Å. A site of Se is empty, and around it Pt–Pt is 3.62 (×2) and 3.65 Å, against 3.69 Å in the perfect sheet. The two sites are 3.69 Å apart, in one plane of atoms.", "largest_moments_μB": ["Se 0.14", "Se 0.12", "Pt 0.11", "Pt 0.10", "Se 0.10", "Pt 0.07"], "Bader_charges_e": ["Pt -0.07"], "one_electron_levels_in_the_gap_eV": {"HSE06": ["0.30: up, filled, 65% on Se, 35% on Pt", "1.36: up, empty, 54% on Se, 46% on Pt", "1.46: up, empty, 50% on Pt, 50% on Se", "0.80: down, empty, 60% on Se, 40% on Pt", "1.69: down, empty, 54% on Se, 46% on Pt", "1.72: down, empty, 52% on Se, 48% on Pt"], "r²SCAN+rVV10 with spin–orbit coupling": ["0.05: filled", "0.25: empty", "0.79: empty", "0.97 (×2): empty", "1.14: empty"]}, "charge_correction_eV": 0.73, "nearest_atoms": ["Pt 0.90 -1.58 1.31", "Pt 0.90 2.62 -0.10", "Pt 0.95 -3.74 -0.06", "Pt -2.72 2.64 -0.09", "Pt 2.77 -0.56 -0.10", "Pt -0.90 -0.52 -0.18", "Se -0.88 -2.66 -1.32", "Se 2.79 -2.69 -1.36", "Se -0.91 3.71 -1.37", "Se -2.76 0.54 -1.38", "Se 0.94 0.52 -1.41", "Se -2.66 -1.55 1.24", "Se 2.68 1.53 1.25", "Se 0.90 4.71 1.26", "Se -4.52 1.59 1.27", "Se 4.57 -1.62 1.27", "Se -2.72 4.73 1.26", "Se -0.88 -4.78 1.30", "Se 2.77 -4.78 1.27"]}, {"charge": 0, "method": "HSE06", "net_spin_μB": 0, "structure": "One Pt lies 0.06 Å outwards and 0.08 Å sideways from a site of Se, with 3 Pt at 2.54 and 2.56 (×2) Å. A site of Se is empty, and around it Pt–Pt is 3.55 (×2) and 3.58 Å, against 3.69 Å in the perfect sheet. The two sites are 3.70 Å apart, in one plane of atoms.", "Bader_charges_e": ["Pt -0.09"], "one_electron_levels_in_the_gap_eV": {"HSE06": ["0.53: filled, 62% on Se, 38% on Pt", "1.64: empty, 54% on Se, 46% on Pt", "1.71: empty, 51% on Se, 49% on Pt"], "r²SCAN+rVV10 with spin–orbit coupling": ["0.24 (×2): filled", "1.03 (×2): empty", "1.20 (×2): empty"]}, "nearest_atoms": ["Pt 0.90 -1.57 1.29", "Pt 0.87 2.59 -0.13", "Pt -2.69 2.61 -0.11", "Pt 0.94 -3.74 -0.06", "Pt 2.76 -0.56 -0.12", "Pt -0.90 -0.49 -0.19", "Se -0.89 -2.67 -1.34", "Se 2.78 -2.70 -1.37", "Se 0.94 0.51 -1.44", "Se -0.91 3.70 -1.41", "Se -2.75 0.53 -1.42", "Se -2.66 -1.54 1.24", "Se 2.67 1.52 1.24", "Se 0.89 4.69 1.24", "Se -4.50 1.57 1.26", "Se -2.70 4.71 1.25", "Se 4.57 -1.62 1.25", "Se -0.88 -4.76 1.30", "Se 2.77 -4.78 1.27"]}, {"charge": -1, "method": "HSE06", "net_spin_μB": 1, "structure": "One Pt lies 0.06 Å outwards from a site of Se, with 3 Pt at 2.54 (×2) and 2.56 Å. A site of Se is empty, and around it Pt–Pt is 3.62 and 3.66 (×2) Å, against 3.69 Å in the perfect sheet. The two sites are 3.68 Å apart, in one plane of atoms.", "largest_moments_μB": ["Pt 0.34", "Pt 0.34", "Se 0.34", "Se 0.33", "Pt -0.26", "Se -0.23"], "Bader_charges_e": ["Pt -0.12"], "one_electron_levels_in_the_gap_eV": {"HSE06": ["0.30: up, filled, 67% on Se, 33% on Pt", "0.80: up, filled, 60% on Se, 40% on Pt", "1.89: up, empty, 51% on Pt, 49% on Se", "0.64: down, filled, 59% on Se, 41% on Pt", "1.76: down, empty, 52% on Se, 48% on Pt"], "r²SCAN+rVV10 with spin–orbit coupling": ["0.26: filled", "0.45: filled", "0.82: filled", "1.17: empty", "1.24: empty"]}, "charge_correction_eV": 0.73, "nearest_atoms": ["Pt 0.91 -1.58 1.30", "Pt 0.91 2.60 -0.10", "Pt -2.75 2.63 -0.07", "Pt 0.94 -3.74 -0.06", "Pt 2.77 -0.55 -0.10", "Pt -0.90 -0.52 -0.16", "Se -0.92 3.68 -1.34", "Se -2.76 0.55 -1.35", "Se 0.92 0.52 -1.38", "Se 2.77 -2.69 -1.36", "Se -0.90 -2.72 -1.37", "Se -2.68 -1.55 1.25", "Se 2.72 1.55 1.23", "Se 0.91 4.71 1.24", "Se -0.89 -4.76 1.30", "Se -2.75 4.74 1.25", "Se 4.58 -1.62 1.26", "Se 2.77 -4.76 1.28", "Se -4.57 1.60 1.26"], "next_states_found": [{"higher_by_eV": {"HSE06": 0.24}, "net_spin_μB": 3, "structure": "One Pt lies 0.05 Å outwards from a site of Se, with 3 Pt at 2.54 Å. A site of Se is empty, and around it Pt–Pt is 3.71 (×2) and 3.74 Å, against 3.69 Å in the perfect sheet. The two sites are 3.69 Å apart, in one plane of atoms."}]}], "run_times": ["r²SCAN+rVV10 single point in our DFT code (36 atoms): 16 s on 4 vCPUs (AMD EPYC).", "r²SCAN+rVV10 rough relaxations of the search, up to eight in turn, in our DFT code, 16 runs (35 atoms): 51 to 1,071 s each on 4 vCPUs (AMD EPYC 9755).", "relaxations with a learned potential, and not DFT (35 atoms): 2 s on one shared H100.", "r²SCAN+rVV10 single point in our DFT code, 7 runs (74 to 75 atoms): 33 to 141 s each on 16 vCPUs (AMD EPYC, AMD EPYC 9755).", "r²SCAN+rVV10 relaxation in our DFT code, 8 runs (74 atoms): 113 to 324 s each on 16 vCPUs (AMD EPYC 9755, Intel Xeon 6975P-C).", "HSE06 single point in our DFT code (75 atoms): 15 s on one H200.", "HSE06 relaxation in our DFT code, 10 runs (74 atoms): 11 to 21 s each on one H100.", "HSE06 search for a lower electronic state in our DFT code, 5 runs (74 atoms): 24 to 67 s each on one H100.", "r²SCAN+rVV10 search for a lower electronic state in our DFT code, 6 runs (74 atoms): 305 to 1,467 s each on 16 vCPUs (AMD EPYC 9755, Intel Xeon 6975P-C).", "screened hybrid single point in our DFT code (75 atoms): 23 s on one H200.", "screened hybrid single point with a search for a lower electronic state in our DFT code, 5 runs (74 atoms): 37 to 96 s each on one H100.", "rev-vdW-DF2 single point in our DFT code (75 atoms): 21 s on 16 vCPUs (AMD EPYC).", "rev-vdW-DF2 relaxation with a search for a lower electronic state in our DFT code, 5 runs (74 atoms): 59 to 252 s each on 16 vCPUs (AMD EPYC 9755).", "r²SCAN+rVV10 spin–orbit single point in our DFT code (75 atoms): 12 s on one H100.", "r²SCAN+rVV10 spin–orbit single point with a search for a lower electronic state in our DFT code, 5 runs (74 atoms): 18 to 50 s each on one H100."]}